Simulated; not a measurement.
{"formula": "SrCaMo2O8", "space_group": "I-4m2", "property": "spin–orbit splittings at the band edges", "method": {"name": "r²SCAN with spin–orbit coupling", "program": "dft", "known_error": "In our tests on 11 semiconductors with no atom heavier than tellurium, r²SCAN's split-off energies were typically 5% under the measured ones (in Carrier and Wei, arXiv:cond-mat/0403409), while its gaps are usually too narrow, and its spin splittings have had only one test against measurement (Sakano et al., arXiv:1205.3005)."}, "notes": ["The bands, and so the gap, were made self-consistent with spin–orbit coupling, with no atom moved.", "The remaining notes are on the crystal's structure and ground state.", "In a wide-gap oxide of Ti, V, Nb, Ta, Mo or W, the gap in r²SCAN is typically 0 to 15% below the measured edge of absorption, by our tests."], "values": {"r²SCAN_gap_without_the_coupling_eV": 4.28, "r²SCAN_gap_with_the_coupling_eV": 4.28, "valence_top_at": "Γ", "conduction_bottom_at": "Γ", "valence_spin_splitting_meV": 0, "valence_spin_splitting_coefficient_α_eV_Å": "under 0.05", "conduction_spin_splitting_meV": 0, "conduction_spin_splitting_coefficient_α_eV_Å": "under 0.05"}, "structure": {"cell": {"a": 7.53, "c": 6.707}, "sites": [["Sr", "2a", 0, 0, 0], ["Ca", "2c", 0, 0.5, 0.25], ["Mo", "2b", 0, 0, 0.5], ["Mo", "2d", 0, 0.5, 0.75], ["O", "8i", 0.187, 0, 0.6598], ["O", "8i", 0.3184, 0, 0.084]], "relaxed_in": "r²SCAN", "starting_structure": "a calculated one from the Alexandria database"}, "ground_state": {"method": "r²SCAN", "program": "dft", "energy_above_hull_meV_per_atom": 51, "magnetic_order": "none"}, "notes_on_the_results": {"notes": ["Without the coupling, neither edge is a threefold level that lies clear of the other bands, so no split-off energy is given.", "Spins at the valence edge: the band's two branches lie within 1 meV of each other. Near Γ they have no splitting that is linear in k, or one with a coefficient under 0.05 eV Å.", "Spins at the conduction edge: the band's two branches lie within 1 meV of each other. Near Γ they have no splitting that is linear in k, or one with a coefficient under 0.05 eV Å."]}, "run_times": {"this_property": ["r²SCAN+SOC single point with band energies (12 atoms, 45 k-points, with a search for the band edges over many further k-points): 29 s on 16 vCPUs (AMD EPYC)."]}}